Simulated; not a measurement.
{"material": "TiSb on β-Ga₂O₃(100)", "family": "contacts to zinc oxide and gallium oxide", "design": {"semiconductor": "beta-Ga2O3", "face": "(100)", "contact": "TiSb"}, "name": "TiSb on β-Ga₂O₃(100)", "semiconductor": "beta-Ga2O3", "semiconductor_face": "(100)", "contact": "TiSb", "contact_structure": "relaxed from COD 1531830", "contact_space_group": "P6_3/mmc", "spin": "none, so any magnetic order is left out", "terminating_element": null, "segregated_element": null, "method": "Periodic cells of alternating semiconductor and contact, each with two interfaces and its own orientation of the contact, which takes the strain. The learned potential PET-MAD chose each cell's endings and arrangement. The DFT code then relaxed all but the semiconductor's middle in r²SCAN (PAW, 480 eV). A barrier joins r²SCAN's Fermi level to the bulk's HSE06 band edges through the electrostatic potential in that middle. It and the interface energy are means of the cell's two interfaces. The interface energy is against the bulk semiconductor and the strained contact, whose strain energy is the learned potential's, at the chemical potentials given, which are in the middle of any range that is left free, and against the pure element for any added atoms. That with no reservoir has each cell at the potentials that favour it least, of those that the two crystals allow. A relaxation has settled once its forces are under 0.12 eV/Å and the next step promises under 0.03 eV, or once they are under 0.35 eV/Å and two steps have gained under 0.03 eV.", "check_against_measurements": {"summary": "This method failed its comparison with measurements on such contacts. Against published electron barriers of 28 contacts on ZnO and β-Ga₂O₃, it was 0.57 eV off (root mean square), and 0.28 eV too low on average. The difference between two contacts was 0.75 eV off, which is worse than the 0.25 eV of predicting none, as it makes barriers vary with the metal far more than measured ones do. Compounds and interface energies are unchecked. That comparison came before the search was made to favour stoichiometric faces, and a rerun of most of its cases was still worse than predicting none. The calculated gaps of ZnO and β-Ga₂O₃ are only 2.50 and 4.19 eV, against a measured 3.35 (as quoted in Allen's thesis, University of Canterbury, 2008) and 4.88 (as quoted by Mock et al., Physical Review B 96, 245205, 2017), so hole barriers are probably too low. So these values are this method's, and aren't known to be a real contact's.", "properties": {}}, "notes": ["every interface is clean and at 0 K; the search lets the outer 3 to 4 Å of each crystal mix, which for a reactive metal can take up most or all of the contact, as that may be only 11 Å thick", "the search is short and can miss the lowest arrangement, and the barriers have no image lowering or band bending", "the k-mesh is shifted to leave out the zone's centre, so states at a band's very edge aren't sampled; a negative barrier means that the Fermi level lies in the band, and its size is rough", "in choosing the cells, any more or less O than a stoichiometric face has was priced at whichever end of the semiconductor's range of chemical potentials favours it least"], "caution": "Some of these results are doubtful; see the notes after them.", "electron_barrier_eV": 0.05, "hole_barrier_eV": 4.14, "hse06_band_gap_eV": 4.19, "interface_energy_J_per_m2": -1.48, "interface_energy_with_no_reservoir_J_per_m2": -0.08, "values_are": "means over the cells", "cells_without_a_result": 0, "barrier_standard_error_eV": 0.19, "barrier_standard_error_is": "from the 0.27 eV by which such a contact's cells usually scatter", "chemical_potentials_against_the_elements_eV": {"Ga": -2.61, "O": -1.74, "Ti": -0.58, "Sb": -0.58}, "cells": [{"contact_face": "(10-10)", "contact_strains_percent": [-0.2, -6.0], "area_angstrom2": 70.6, "formula": "Ga71O113Sb18Ti24", "electron_barrier_eV": 0.05, "hole_barrier_eV": 4.14, "interface_energy_J_per_m2": -1.96, "rough_electron_barriers_at_the_semiconductors_upper_and_lower_faces_from_the_field_in_its_middle_eV": [-0.15, 0.25], "k_mesh": [6, 2, 1], "largest_force_eV_per_angstrom": 0.082, "relaxation_settled": true, "thickest_mixed_layer_angstrom": 2.9, "contact_atoms": 42, "contact_atoms_over_3.6_angstrom_from_the_semiconductors": 16, "structure_from_the_learned_potential": {"lattice_angstrom": [[0.0, 5.808, 0.0], [-12.153, 0.0, 0.0], [-1.336, -0.316, 41.039]], "species": ["Sb", "Sb", "Sb", "Sb", "Sb", "Sb", "Ga", "Ga", "Ti", "O", "O", "Ti", "Ti", "Ti", "Ga", "O", "O", "Ti", "O", "O", "O", "O", "O", "O", "O", "O", "O", "O", "O", "Ga", "Ga", "O", "Ga", "Ga", "Ga", "Ga", "Ga", "Ga", "O", "O", "O", "O", "O", "O", "O", "O", "Ga", "Ga", "Ga", "Ga", "Ga", "Ga", "Ga", "Ga", "O", "O", "O", "O", "O", "O", "O", "O", "O", "O", "O", "O", "O", "O", "O", "O", "Ga", "Ga", "Ga", "Ga", "Ga", "Ga", "Ga", "Ga", "O", "O", "O", "O", "O", "O", "O", "O", "Ga", "Ga", "Ga", "Ga", "Ga", "Ga", "Ga", "Ga", "O", "O", "O", "O", "O", "O", "O", "O", "O", "O", "O", "O", "O", "O", "O", "O", "Ga", "Ga", "Ga", "Ga", "Ga", "Ga", "Ga", "Ga", "O", "O", "O", "O", "O", "O", "O", "O", "Ga", "Ga", "Ga", "Ga", "Ga", "Ga", "Ga", "Ga", "O", "O", "O", "O", "O", "O", "O", "O", "O", "O", "O", "O", "O", "O", "O", "O", "Ga", "Ga", "Ga", "Ga", "Ga", "Ga", "Ga", "Ga", "O", "O", "O", "O", "O", "O", "O", "O", "Ga", "Ga", "Ga", "Ga", "Ga", "Ga", "Ga", "O", "O", "Ga", "O", "O", "O", "O", "O", "O", "O", "O", "O", "O", "Ti", "Ti", "O", "Ti", "Ti", "O", "Ga", "O", "Ti", "Ga", "O", "O", "Ti", "Ga", "Ga", "Ti", "Sb", "Sb", "Sb", "Sb", "Sb", "Sb", "Ti", "Ti", "Ti", "Ti", "Ti", "Ti", "Sb", "Sb", "Sb", "Sb", "Sb", "Sb", "Ti", "Ti", "Ti", "Ti", "Ti", "Ti"], "cartesian_positions_angstrom": [[-7.472, 0.252, -17.09], [-11.549, 0.675, -16.944], [-3.361, 0.578, -16.974], [-1.505, 3.653, -15.858], [-9.75, 3.72, -15.748], [-5.16, 3.646, -15.759], [-7.495, 2.304, -15.463], [-1.009, 0.371, -14.726], [-3.222, 1.896, -14.361], [-3.789, 0.254, -13.638], [-11.699, 0.0, -13.427], [-10.616, 4.254, -13.173], [-7.754, 4.327, -13.123], [-4.638, 4.574, -13.101], [-7.129, 1.463, -13.194], [-9.127, 5.713, -12.984], [-6.355, 5.588, -13.011], [-10.477, 1.343, -12.918], [-3.311, 3.139, -12.981], [-11.778, 2.798, -12.844], [-9.142, 2.878, -12.745], [-6.167, 3.084, -12.732], [-7.551, 1.573, -11.097], [-4.572, 4.415, -11.08], [-1.535, 1.609, -11.043], [-10.554, 1.447, -11.005], [-7.681, 4.242, -11.013], [-1.549, 4.223, -10.999], [-10.642, 4.179, -11.001], [-2.999, 2.9, -10.929], [-0.135, 2.933, -10.9], [-4.541, 1.723, -10.919], [-6.014, 2.935, -10.798], [-9.09, 2.871, -10.741], [-1.534, 0.021, -10.091], [-7.585, 0.027, -10.032], [-4.539, 0.14, -9.988], [-10.636, 5.705, -9.925], [-0.03, 0.037, -9.018], [-6.084, 0.06, -9.01], [-3.017, 0.062, -9.003], [-9.087, 0.036, -8.995], [-12.135, 2.872, -8.971], [-3.047, 2.941, -8.959], [-6.098, 2.954, -8.915], [-9.107, 2.868, -8.886], [-1.524, 2.921, -7.914], [-4.538, 2.938, -7.875], [-10.662, 2.906, -7.849], [-7.585, 2.936, -7.807], [-3.025, 5.745, -7.049], [-0.024, 5.742, -7.042], [-6.065, 5.755, -7.033], [-9.114, 5.745, -7.021], [-10.638, 4.543, -7.054], [-1.514, 4.518, -7.017], [-4.556, 4.548, -7.015], [-7.593, 4.55, -6.982], [-4.563, 1.352, -6.917], [-1.512, 1.348, -6.915], [-10.635, 1.327, -6.904], [-7.594, 1.338, -6.893], [-3.035, 0.151, -5.08], [0.001, 0.148, -5.077], [-9.121, 0.151, -5.069], [-6.073, 0.154, -5.069], [-3.038, 2.77, -4.931], [0.0, 2.77, -4.931], [-9.115, 2.77, -4.931], [-6.076, 2.77, -4.931], [-1.519, 1.561, -4.864], [-10.634, 1.561, -4.864], [-7.596, 1.561, -4.864], [-4.557, 1.561, -4.864], [-3.038, 4.38, -4.054], [0.0, 4.38, -4.054], [-9.115, 4.38, -4.054], [-6.076, 4.38, -4.054], [-1.519, 4.423, -3.02], [-10.634, 4.423, -3.02], [-7.596, 4.423, -3.02], [-4.557, 4.423, -3.02], [-1.519, 1.426, -2.931], [-10.634, 1.426, -2.931], [-7.596, 1.426, -2.931], [-4.557, 1.426, -2.931], [0.0, 1.469, -1.897], [-9.115, 1.469, -1.897], [-6.076, 1.469, -1.897], [-3.038, 1.469, -1.897], [-1.519, 4.288, -1.087], [-10.634, 4.288, -1.087], [-7.596, 4.288, -1.087], [-4.557, 4.288, -1.087], [0.0, 3.079, -1.02], [-9.115, 3.079, -1.02], [-6.076, 3.079, -1.02], [-3.038, 3.079, -1.02], [0.0, 5.69, -0.913], [-9.115, 5.69, -0.913], [-6.076, 5.69, -0.913], [-3.038, 5.69, -0.913], [-1.519, 4.504, 0.913], [-10.634, 4.504, 0.913], [-7.596, 4.504, 0.913], [-4.557, 4.504, 0.913], [-1.519, 1.308, 1.02], [-10.634, 1.308, 1.02], [-7.596, 1.308, 1.02], [-4.557, 1.308, 1.02], [0.0, 0.099, 1.087], [-9.115, 0.099, 1.087], [-6.076, 0.099, 1.087], [-3.038, 0.099, 1.087], [-1.519, 2.918, 1.897], [-10.634, 2.918, 1.897], [-7.596, 2.918, 1.897], [-4.557, 2.918, 1.897], [0.0, 2.961, 2.931], [-9.115, 2.961, 2.931], [-6.076, 2.961, 2.931], [-3.038, 2.961, 2.931], [0.0, 5.772, 3.02], [-9.115, 5.772, 3.02], [-6.076, 5.772, 3.02], [-3.038, 5.772, 3.02], [-10.634, 0.006, 4.054], [-7.596, 0.006, 4.054], [-4.557, 0.006, 4.054], [-1.519, 0.006, 4.054], [0.0, 2.826, 4.864], [-9.115, 2.826, 4.864], [-6.076, 2.826, 4.864], [-3.038, 2.826, 4.864], [-10.634, 1.616, 4.931], [-7.596, 1.616, 4.931], [-4.557, 1.616, 4.931], [-1.519, 1.616, 4.931], [-10.637, 4.232, 5.074], [-7.589, 4.233, 5.07], [-4.547, 4.238, 5.085], [-1.532, 4.232, 5.076], [-6.079, 3.056, 6.906], [-9.101, 3.05, 6.896], [-0.015, 3.039, 6.912], [-3.036, 3.042, 6.941], [-0.011, 5.632, 6.989], [-6.087, 5.662, 7.01], [-9.098, 5.652, 6.993], [-3.036, 5.643, 7.066], [-4.57, 4.455, 7.044], [-10.622, 4.449, 7.031], [-1.521, 4.431, 7.041], [-7.594, 4.444, 7.043], [-0.033, 1.436, 7.822], [-6.099, 1.47, 7.848], [-9.084, 1.459, 7.828], [-3.043, 1.46, 7.894], [-10.638, 1.431, 8.829], [-4.595, 1.485, 8.922], [-1.509, 1.428, 8.963], [-7.593, 1.512, 8.946], [-10.594, 4.321, 8.987], [-4.592, 4.378, 9.023], [-1.478, 4.341, 9.047], [-7.603, 4.36, 9.044], [-3.041, 4.4, 9.99], [-12.091, 4.208, 10.0], [-6.092, 4.431, 10.053], [-9.116, 4.404, 10.086], [-10.563, 1.462, 10.688], [-4.572, 1.568, 10.804], [-1.595, 1.66, 10.866], [-3.087, 2.807, 10.913], [-12.08, 2.602, 10.942], [-7.681, 1.542, 10.872], [-3.094, 0.187, 10.968], [-9.132, 0.22, 10.999], [-9.184, 2.794, 11.017], [-6.151, 0.173, 11.109], [-6.072, 2.858, 11.092], [-11.86, 5.672, 11.177], [-1.781, 4.447, 12.847], [-1.422, 1.234, 12.764], [-7.469, 1.611, 12.865], [-4.591, 1.398, 12.834], [-3.193, 5.726, 13.016], [-0.165, 5.566, 12.995], [-4.681, 4.486, 13.114], [-5.871, 2.921, 13.237], [-6.124, 0.118, 13.236], [-10.706, 0.446, 13.806], [-1.426, 2.963, 14.102], [-11.859, 3.956, 13.99], [-8.933, 1.156, 14.144], [-7.919, 4.378, 14.127], [-9.255, 3.074, 14.641], [-2.912, 6.106, 14.752], [-10.412, 4.535, 15.062], [-4.24, 3.595, 15.585], [-6.545, 1.989, 15.694], [-2.552, 1.516, 16.057], [-4.966, 0.079, 16.784], [-9.002, 0.49, 16.842], [-0.27, 0.198, 16.778], [-10.773, 3.305, 17.717], [-2.683, 3.448, 18.041], [-6.871, 3.299, 18.013], [-8.834, 4.754, 19.24], [-0.562, 4.691, 19.286], [-4.852, 4.674, 19.324], [-8.889, 1.846, 19.272], [-0.679, 1.766, 18.946], [-4.697, 1.746, 18.94], [-6.777, 0.484, 20.468], [-10.87, 0.463, 20.518], [-2.7, 0.389, 20.382], [-8.813, 3.3, 21.684], [-0.682, 3.044, 21.511], [-4.763, 3.02, 21.523], [-11.043, 4.677, 22.769], [-2.704, 4.652, 22.694], [-6.584, 4.672, 22.734], [-10.718, 1.793, 23.062], [-2.72, 1.802, 22.896], [-6.891, 1.77, 23.036]]}, "structure_relaxed_in_r2scan": {"lattice_angstrom": [[0.0, 5.808, 0.0], [-12.153, 0.0, 0.0], [-1.324, -0.423, 41.124]], "species": ["Sb", "Sb", "Sb", "Sb", "Sb", "Sb", "Ga", "Ga", "Ti", "O", "O", "Ti", "Ti", "Ti", "Ga", "O", "O", "Ti", "O", "O", "O", "O", "O", "O", "O", "O", "O", "O", "O", "Ga", "Ga", "O", "Ga", "Ga", "Ga", "Ga", "Ga", "Ga", "O", "O", "O", "O", "O", "O", "O", "O", "Ga", "Ga", "Ga", "Ga", "Ga", "Ga", "Ga", "Ga", "O", "O", "O", "O", "O", "O", "O", "O", "O", "O", "O", "O", "O", "O", "O", "O", "Ga", "Ga", "Ga", "Ga", "Ga", "Ga", "Ga", "Ga", "O", "O", "O", "O", "O", "O", "O", "O", "Ga", "Ga", "Ga", "Ga", "Ga", "Ga", "Ga", "Ga", "O", "O", "O", "O", "O", "O", "O", "O", "O", "O", "O", "O", "O", "O", "O", "O", "Ga", "Ga", "Ga", "Ga", "Ga", "Ga", "Ga", "Ga", "O", "O", "O", "O", "O", "O", "O", "O", "Ga", "Ga", "Ga", "Ga", "Ga", "Ga", "Ga", "Ga", "O", "O", "O", "O", "O", "O", "O", "O", "O", "O", "O", "O", "O", "O", "O", "O", "Ga", "Ga", "Ga", "Ga", "Ga", "Ga", "Ga", "Ga", "O", "O", "O", "O", "O", "O", "O", "O", "Ga", "Ga", "Ga", "Ga", "Ga", "Ga", "Ga", "O", "O", "Ga", "O", "O", "O", "O", "O", "O", "O", "O", "O", "O", "Ti", "Ti", "O", "Ti", "Ti", "O", "Ga", "O", "Ti", "Ga", "O", "O", "Ti", "Ga", "Ga", "Ti", "Sb", "Sb", "Sb", "Sb", "Sb", "Sb", "Ti", "Ti", "Ti", "Ti", "Ti", "Ti", "Sb", "Sb", "Sb", "Sb", "Sb", "Sb", "Ti", "Ti", "Ti", "Ti", "Ti", "Ti"], "cartesian_positions_angstrom": [[-7.354, 0.462, -17.111], [-11.414, 0.783, -17.026], [-3.252, 0.73, -17.068], [-1.304, 3.616, -15.883], [-9.833, 3.681, -15.861], [-4.883, 3.735, -15.867], [-7.364, 2.713, -15.74], [-0.93, 0.402, -14.875], [-3.104, 1.912, -14.349], [-3.808, 0.292, -13.695], [-11.605, 0.023, -13.604], [-10.585, 4.219, -13.243], [-7.802, 4.374, -13.015], [-4.61, 4.565, -13.153], [-6.598, 1.522, -13.78], [-9.157, 5.686, -12.871], [-6.329, 5.618, -13.078], [-10.45, 1.378, -12.951], [-3.276, 3.137, -12.941], [-11.777, 2.785, -12.75], [-9.098, 2.878, -12.747], [-6.154, 3.081, -12.73], [-7.577, 1.651, -10.838], [-4.573, 4.384, -11.061], [-1.546, 1.613, -10.97], [-10.561, 1.473, -10.955], [-7.658, 4.27, -10.952], [-1.546, 4.22, -10.937], [-10.628, 4.175, -10.965], [-3.015, 2.91, -10.938], [-0.118, 2.927, -10.888], [-4.541, 1.699, -10.877], [-6.05, 2.868, -10.809], [-9.088, 2.847, -10.72], [-1.533, 0.021, -10.05], [-7.588, 0.049, -9.969], [-4.542, 0.099, -9.988], [-10.627, 5.717, -9.944], [-0.014, 0.022, -8.978], [-6.064, 0.038, -8.953], [-3.029, 0.049, -8.961], [-9.108, 0.011, -8.933], [-12.14, 2.879, -8.922], [-3.052, 2.944, -8.921], [-6.081, 2.975, -8.875], [-9.13, 2.907, -8.829], [-1.53, 2.928, -7.904], [-4.54, 2.941, -7.859], [-10.671, 2.918, -7.822], [-7.585, 2.934, -7.817], [-3.03, 5.738, -7.04], [-0.021, 5.74, -7.037], [-6.064, 5.739, -7.023], [-9.119, 5.729, -7.009], [-10.651, 4.53, -6.946], [-1.517, 4.517, -6.962], [-4.55, 4.534, -6.934], [-7.592, 4.534, -6.921], [-4.56, 1.348, -6.87], [-1.518, 1.346, -6.879], [-10.643, 1.327, -6.859], [-7.593, 1.336, -6.861], [-3.033, 0.164, -5.033], [-0.006, 0.162, -5.03], [-9.117, 0.162, -5.026], [-6.074, 0.165, -5.025], [-3.038, 2.77, -4.931], [0.0, 2.77, -4.931], [-9.115, 2.77, -4.931], [-6.076, 2.77, -4.931], [-1.519, 1.561, -4.864], [-10.634, 1.561, -4.864], [-7.596, 1.561, -4.864], [-4.557, 1.561, -4.864], [-3.038, 4.38, -4.054], [0.0, 4.38, -4.054], [-9.115, 4.38, -4.054], [-6.076, 4.38, -4.054], [-1.519, 4.423, -3.02], [-10.634, 4.423, -3.02], [-7.596, 4.423, -3.02], [-4.557, 4.423, -3.02], [-1.519, 1.426, -2.931], [-10.634, 1.426, -2.931], [-7.596, 1.426, -2.931], [-4.557, 1.426, -2.931], [0.0, 1.469, -1.897], [-9.115, 1.469, -1.897], [-6.076, 1.469, -1.897], [-3.038, 1.469, -1.897], [-1.519, 4.288, -1.087], [-10.634, 4.288, -1.087], [-7.596, 4.288, -1.087], [-4.557, 4.288, -1.087], [0.0, 3.079, -1.02], [-9.115, 3.079, -1.02], [-6.076, 3.079, -1.02], [-3.038, 3.079, -1.02], [0.0, 5.69, -0.913], [-9.115, 5.69, -0.913], [-6.076, 5.69, -0.913], [-3.038, 5.69, -0.913], [-1.519, 4.504, 0.913], [-10.634, 4.504, 0.913], [-7.596, 4.504, 0.913], [-4.557, 4.504, 0.913], [-1.519, 1.308, 1.02], [-10.634, 1.308, 1.02], [-7.596, 1.308, 1.02], [-4.557, 1.308, 1.02], [0.0, 0.099, 1.087], [-9.115, 0.099, 1.087], [-6.076, 0.099, 1.087], [-3.038, 0.099, 1.087], [-1.519, 2.918, 1.897], [-10.634, 2.918, 1.897], [-7.596, 2.918, 1.897], [-4.557, 2.918, 1.897], [0.0, 2.961, 2.931], [-9.115, 2.961, 2.931], [-6.076, 2.961, 2.931], [-3.038, 2.961, 2.931], [0.0, 5.772, 3.02], [-9.115, 5.772, 3.02], [-6.076, 5.772, 3.02], [-3.038, 5.772, 3.02], [-10.634, 0.006, 4.054], [-7.596, 0.006, 4.054], [-4.557, 0.006, 4.054], [-1.519, 0.006, 4.054], [0.0, 2.826, 4.864], [-9.115, 2.826, 4.864], [-6.076, 2.826, 4.864], [-3.038, 2.826, 4.864], [-10.634, 1.616, 4.931], [-7.596, 1.616, 4.931], [-4.557, 1.616, 4.931], [-1.519, 1.616, 4.931], [-10.637, 4.224, 5.038], [-7.592, 4.224, 5.033], [-4.548, 4.23, 5.052], [-1.534, 4.224, 5.039], [-6.08, 3.056, 6.867], [-9.106, 3.05, 6.86], [-0.018, 3.04, 6.867], [-3.033, 3.041, 6.901], [-0.014, 5.641, 6.919], [-6.086, 5.665, 6.947], [-9.101, 5.655, 6.935], [-3.035, 5.655, 7.004], [-4.566, 4.459, 7.047], [-10.628, 4.456, 7.024], [-1.522, 4.438, 7.039], [-7.594, 4.447, 7.041], [-0.042, 1.432, 7.801], [-6.099, 1.462, 7.831], [-9.093, 1.452, 7.814], [-3.043, 1.457, 7.894], [-10.652, 1.424, 8.781], [-4.598, 1.485, 8.878], [-1.506, 1.425, 8.926], [-7.597, 1.512, 8.892], [-10.615, 4.325, 8.941], [-4.585, 4.381, 8.984], [-1.473, 4.345, 9.0], [-7.596, 4.36, 8.99], [-3.031, 4.391, 9.98], [-12.098, 4.225, 10.003], [-6.092, 4.429, 10.04], [-9.119, 4.387, 10.038], [-10.59, 1.429, 10.657], [-4.58, 1.551, 10.796], [-1.593, 1.629, 10.882], [-3.082, 2.777, 10.825], [-12.087, 2.598, 10.883], [-7.683, 1.533, 10.853], [-3.083, 0.182, 10.915], [-9.137, 0.21, 10.9], [-9.205, 2.766, 10.91], [-6.144, 0.195, 11.023], [-6.071, 2.852, 11.031], [-11.886, 5.702, 11.138], [-1.813, 4.416, 12.731], [-1.427, 1.247, 12.756], [-7.495, 1.624, 12.794], [-4.58, 1.396, 12.768], [-3.224, 5.689, 13.01], [-0.161, 5.558, 13.031], [-4.708, 4.5, 13.096], [-5.89, 2.909, 13.224], [-6.142, 0.12, 13.229], [-10.641, 0.38, 13.698], [-1.526, 2.993, 14.067], [-11.968, 3.991, 14.053], [-8.91, 1.143, 14.111], [-7.911, 4.349, 14.126], [-9.34, 3.071, 14.502], [-2.858, 5.938, 14.745], [-10.423, 4.535, 15.067], [-4.394, 3.406, 15.864], [-6.601, 1.708, 15.616], [-2.507, 1.4, 16.005], [-4.881, 0.127, 16.841], [-8.881, 0.418, 16.807], [-0.183, 0.311, 16.784], [-10.687, 3.23, 17.703], [-2.563, 3.319, 18.038], [-6.687, 3.191, 18.002], [-8.712, 4.679, 19.154], [-0.497, 4.688, 19.172], [-4.671, 4.65, 19.28], [-8.738, 1.792, 19.2], [-0.555, 1.763, 19.06], [-4.596, 1.72, 19.152], [-6.698, 0.348, 20.465], [-10.71, 0.356, 20.472], [-2.556, 0.31, 20.43], [-8.684, 3.238, 21.597], [-0.55, 3.151, 21.509], [-4.629, 3.127, 21.587], [-10.805, 4.676, 22.832], [-2.575, 4.629, 22.782], [-6.556, 4.67, 22.818], [-10.647, 1.756, 22.949], [-2.57, 1.777, 22.82], [-6.71, 1.756, 22.936]]}}, {"contact_face": "(10-10)", "contact_strains_percent": [-1.7, -4.6], "area_angstrom2": 70.6, "formula": "Ga72O111Sb18Ti26", "electron_barrier_eV": 0.05, "hole_barrier_eV": 4.14, "interface_energy_J_per_m2": -0.99, "k_mesh": [4, 2, 1], "largest_force_eV_per_angstrom": 0.176, "relaxation_settled": true, "thickest_mixed_layer_angstrom": 2.7, "contact_atoms": 44, "contact_atoms_over_3.6_angstrom_from_the_semiconductors": 15, "structure_from_the_learned_potential": {"lattice_angstrom": [[6.077, 0.0, 0.0], [0.0, 11.616, 0.0], [1.512, -3.443, 40.436]], "species": ["Sb", "Sb", "Sb", "Sb", "Sb", "Sb", "Ga", "Ti", "O", "Ga", "Ti", "Ti", "Ti", "Ti", "O", "Ga", "Ti", "Ga", "Ti", "Ti", "O", "O", "O", "O", "O", "O", "O", "O", "O", "O", "O", "O", "O", "O", "Ga", "Ga", "Ga", "Ga", "Ga", "Ga", "Ga", "Ga", "O", "O", "O", "O", "O", "O", "O", "O", "Ga", "Ga", "Ga", "Ga", "Ga", "Ga", "Ga", "Ga", "O", "O", "O", "O", "O", "O", "O", "O", "O", "O", "O", "O", "O", "O", "O", "O", "Ga", "Ga", "Ga", "Ga", "Ga", "Ga", "Ga", "Ga", "O", "O", "O", "O", "O", "O", "O", "O", "Ga", "Ga", "Ga", "Ga", "Ga", "Ga", "Ga", "Ga", "O", "O", "O", "O", "O", "O", "O", "O", "O", "O", "O", "O", "O", "O", "O", "O", "Ga", "Ga", "Ga", "Ga", "Ga", "Ga", "Ga", "Ga", "O", "O", "O", "O", "O", "O", "O", "O", "Ga", "Ga", "Ga", "Ga", "Ga", "Ga", "Ga", "Ga", "O", "O", "O", "O", "O", "O", "O", "O", "O", "O", "O", "O", "O", "O", "O", "O", "Ga", "Ga", "Ga", "Ga", "Ga", "Ga", "Ga", "Ga", "O", "O", "O", "O", "O", "O", "O", "O", "Ga", "Ga", "Ga", "Ga", "Ga", "Ga", "Ga", "Ga", "O", "O", "O", "O", "O", "O", "O", "O", "O", "O", "O", "O", "Ga", "Ga", "Ti", "O", "O", "Ti", "O", "Ti", "Ga", "Ti", "Ti", "Ti", "Ga", "Sb", "Sb", "Sb", "Sb", "Sb", "Sb", "Ti", "Ti", "Ti", "Ti", "Ti", "Ti", "Sb", "Sb", "Sb", "Sb", "Sb", "Sb", "Ti", "Ti", "Ti", "Ti", "Ti", "Ti"], "cartesian_positions_angstrom": [[4.462, 0.226, -17.535], [4.389, 7.748, -17.222], [4.403, 3.983, -17.168], [1.875, 2.033, -16.052], [1.46, 5.849, -16.078], [1.666, 9.921, -16.033], [4.294, 9.942, -15.645], [-0.089, 0.25, -15.178], [4.819, 1.846, -14.772], [5.01, 5.829, -14.606], [0.042, 8.133, -14.728], [6.019, 3.426, -14.72], [3.039, 7.615, -14.34], [3.035, 4.173, -14.275], [2.975, 5.86, -13.317], [1.014, 5.947, -13.231], [1.523, 10.221, -13.196], [1.584, 1.554, -13.046], [4.537, 10.186, -13.133], [4.527, 1.313, -13.018], [3.068, 2.821, -12.893], [6.073, 11.635, -13.064], [3.004, 0.047, -13.009], [0.008, 8.919, -12.915], [2.999, 8.842, -12.861], [6.105, 2.747, -12.852], [1.545, 1.596, -11.088], [1.503, 10.063, -11.09], [4.552, 10.073, -11.056], [4.555, 1.598, -11.02], [4.557, 7.433, -10.975], [1.495, 7.382, -10.999], [1.529, 4.262, -10.94], [4.566, 4.241, -10.934], [0.008, 3.056, -10.849], [-0.009, 8.633, -10.861], [3.025, 8.606, -10.844], [3.053, 3.062, -10.811], [1.525, 0.011, -10.055], [4.56, 5.851, -10.027], [4.56, 0.006, -9.996], [1.521, 5.838, -9.951], [0.019, 0.049, -9.026], [3.027, 0.042, -9.022], [6.063, 5.869, -8.979], [3.056, 5.874, -8.983], [0.012, 2.867, -8.939], [0.0, 8.741, -8.943], [3.022, 8.737, -8.939], [3.039, 2.867, -8.92], [4.569, 2.921, -7.87], [4.553, 8.727, -7.879], [1.52, 2.918, -7.858], [1.51, 8.735, -7.86], [0.002, 11.552, -7.04], [3.036, 11.552, -7.04], [6.073, 5.745, -7.03], [3.044, 5.744, -7.03], [4.557, 10.349, -7.038], [1.521, 4.538, -7.024], [1.518, 10.346, -7.006], [4.561, 4.528, -7.007], [4.561, 1.335, -6.912], [1.52, 1.334, -6.901], [1.518, 7.15, -6.902], [4.556, 7.154, -6.9], [0.0, 5.959, -5.071], [-0.003, 0.15, -5.073], [3.038, 5.958, -5.071], [3.042, 0.15, -5.073], [0.0, 8.578, -4.931], [0.0, 2.77, -4.931], [3.038, 8.578, -4.931], [3.038, 2.77, -4.931], [1.519, 7.369, -4.864], [1.519, 1.561, -4.864], [4.557, 7.369, -4.864], [4.557, 1.561, -4.864], [0.0, 4.38, -4.054], [0.0, 10.188, -4.054], [3.038, 4.38, -4.054], [3.038, 10.188, -4.054], [1.519, 4.423, -3.02], [1.519, 10.231, -3.02], [4.557, 4.423, -3.02], [4.557, 10.231, -3.02], [1.519, 7.234, -2.931], [1.519, 1.426, -2.931], [4.557, 7.234, -2.931], [4.557, 1.426, -2.931], [3.038, 7.276, -1.897], [3.038, 1.469, -1.897], [0.0, 7.276, -1.897], [0.0, 1.469, -1.897], [1.519, 4.288, -1.087], [1.519, 10.096, -1.087], [4.557, 4.288, -1.087], [4.557, 10.096, -1.087], [3.038, 3.079, -1.02], [3.038, 8.886, -1.02], [0.0, 3.079, -1.02], [0.0, 8.886, -1.02], [3.038, 5.69, -0.913], [3.038, 11.498, -0.913], [0.0, 5.69, -0.913], [0.0, 11.498, -0.913], [1.519, 4.504, 0.913], [1.519, 10.312, 0.913], [4.557, 4.504, 0.913], [4.557, 10.312, 0.913], [1.519, 7.116, 1.02], [1.519, 1.308, 1.02], [4.557, 7.116, 1.02], [4.557, 1.308, 1.02], [3.038, 5.907, 1.087], [3.038, 0.099, 1.087], [0.0, 5.907, 1.087], [0.0, 0.099, 1.087], [1.519, 2.918, 1.897], [1.519, 8.726, 1.897], [4.557, 2.918, 1.897], [4.557, 8.726, 1.897], [3.038, 2.961, 2.931], [3.038, 8.769, 2.931], [0.0, 2.961, 2.931], [0.0, 8.769, 2.931], [3.038, 5.772, 3.02], [3.038, 11.58, 3.02], [0.0, 5.772, 3.02], [0.0, 11.58, 3.02], [4.557, 5.814, 4.054], [4.557, 0.006, 4.054], [1.519, 5.814, 4.054], [1.519, 0.006, 4.054], [3.038, 2.826, 4.864], [3.038, 8.634, 4.864], [0.0, 2.826, 4.864], [0.0, 8.634, 4.864], [4.557, 1.616, 4.931], [4.557, 7.424, 4.931], [1.519, 1.616, 4.931], [1.519, 7.424, 4.931], [4.561, 4.239, 5.074], [4.551, 10.042, 5.07], [1.519, 4.238, 5.076], [1.523, 10.044, 5.073], [6.074, 8.861, 6.904], [6.073, 3.044, 6.9], [3.048, 3.036, 6.9], [3.038, 8.862, 6.929], [6.066, 11.47, 6.996], [3.043, 5.662, 7.021], [3.04, 11.467, 7.026], [0.001, 5.647, 7.07], [1.529, 4.455, 7.03], [4.552, 4.454, 7.032], [4.556, 10.253, 7.033], [1.511, 10.261, 7.032], [6.067, 1.462, 7.844], [0.007, 7.289, 7.889], [3.041, 7.269, 7.892], [3.055, 1.464, 7.87], [1.519, 7.315, 8.948], [4.566, 7.31, 8.946], [1.512, 1.456, 8.916], [4.572, 1.465, 8.974], [1.551, 4.272, 8.98], [4.536, 4.267, 8.999], [4.569, 10.205, 9.019], [1.482, 10.193, 9.008], [0.009, 4.467, 9.908], [3.023, 10.016, 9.954], [3.038, 4.357, 10.05], [6.066, 10.242, 10.052], [1.537, 1.532, 10.788], [4.512, 7.2, 10.886], [4.568, 1.614, 10.873], [1.57, 7.205, 10.905], [0.022, 5.981, 10.933], [3.037, 8.515, 10.977], [3.037, 5.916, 10.994], [3.012, 2.722, 10.983], [2.97, 11.613, 11.048], [6.094, 0.258, 11.082], [6.061, 8.676, 11.065], [0.054, 2.899, 11.07], [1.378, 7.395, 12.91], [4.719, 7.327, 12.878], [4.426, 1.274, 12.884], [1.701, 1.132, 13.113], [0.452, 3.858, 12.878], [6.045, 8.785, 12.994], [2.967, 11.198, 12.922], [1.319, 10.269, 13.097], [4.66, 10.293, 13.102], [6.042, 0.15, 13.238], [4.652, 4.312, 13.234], [4.519, 6.069, 14.172], [2.494, 4.375, 14.321], [4.533, 2.614, 14.304], [1.554, 6.734, 14.568], [1.418, 2.116, 14.785], [3.278, 8.618, 15.175], [5.933, 8.43, 15.87], [0.069, 4.451, 15.918], [5.814, 0.322, 15.969], [3.245, 2.444, 16.952], [3.19, 6.324, 17.031], [3.027, 10.311, 17.145], [1.485, 8.219, 18.101], [1.451, 0.679, 18.063], [1.545, 4.373, 18.183], [4.563, 8.333, 18.46], [4.578, 0.5, 18.498], [4.582, 4.424, 18.416], [0.149, 6.341, 19.625], [0.212, 10.23, 19.612], [0.084, 2.493, 19.61], [2.854, 8.29, 20.652], [2.827, 0.56, 20.585], [2.913, 4.415, 20.655], [1.627, 10.324, 22.227], [1.514, 2.479, 22.054], [1.534, 6.297, 22.213], [4.504, 10.308, 21.699], [4.489, 2.415, 21.817], [4.536, 6.342, 21.815]]}, "structure_relaxed_in_r2scan": {"lattice_angstrom": [[6.077, 0.0, 0.0], [0.0, 11.616, 0.0], [1.452, -3.466, 40.455]], "species": ["Sb", "Sb", "Sb", "Sb", "Sb", "Sb", "Ga", "Ti", "O", "Ga", "Ti", "Ti", "Ti", "Ti", "O", "Ga", "Ti", "Ga", "Ti", "Ti", "O", "O", "O", "O", "O", "O", "O", "O", "O", "O", "O", "O", "O", "O", "Ga", "Ga", "Ga", "Ga", "Ga", "Ga", "Ga", "Ga", "O", "O", "O", "O", "O", "O", "O", "O", "Ga", "Ga", "Ga", "Ga", "Ga", "Ga", "Ga", "Ga", "O", "O", "O", "O", "O", "O", "O", "O", "O", "O", "O", "O", "O", "O", "O", "O", "Ga", "Ga", "Ga", "Ga", "Ga", "Ga", "Ga", "Ga", "O", "O", "O", "O", "O", "O", "O", "O", "Ga", "Ga", "Ga", "Ga", "Ga", "Ga", "Ga", "Ga", "O", "O", "O", "O", "O", "O", "O", "O", "O", "O", "O", "O", "O", "O", "O", "O", "Ga", "Ga", "Ga", "Ga", "Ga", "Ga", "Ga", "Ga", "O", "O", "O", "O", "O", "O", "O", "O", "Ga", "Ga", "Ga", "Ga", "Ga", "Ga", "Ga", "Ga", "O", "O", "O", "O", "O", "O", "O", "O", "O", "O", "O", "O", "O", "O", "O", "O", "Ga", "Ga", "Ga", "Ga", "Ga", "Ga", "Ga", "Ga", "O", "O", "O", "O", "O", "O", "O", "O", "Ga", "Ga", "Ga", "Ga", "Ga", "Ga", "Ga", "Ga", "O", "O", "O", "O", "O", "O", "O", "O", "O", "O", "O", "O", "Ga", "Ga", "Ti", "O", "O", "Ti", "O", "Ti", "Ga", "Ti", "Ti", "Ti", "Ga", "Sb", "Sb", "Sb", "Sb", "Sb", "Sb", "Ti", "Ti", "Ti", "Ti", "Ti", "Ti", "Sb", "Sb", "Sb", "Sb", "Sb", "Sb", "Ti", "Ti", "Ti", "Ti", "Ti", "Ti"], "cartesian_positions_angstrom": [[4.667, 0.225, -17.526], [4.625, 7.735, -17.184], [4.62, 4.038, -17.195], [1.842, 2.07, -16.258], [1.461, 5.891, -16.207], [1.688, 9.926, -16.044], [4.326, 9.961, -15.676], [0.004, 0.319, -15.027], [4.852, 1.896, -14.753], [5.0, 5.806, -14.358], [0.084, 8.104, -14.639], [6.133, 3.475, -14.676], [3.025, 7.677, -14.344], [2.994, 3.983, -14.468], [3.178, 5.85, -13.603], [1.17, 5.766, -13.351], [1.512, 10.281, -13.146], [1.566, 1.481, -13.092], [4.525, 10.136, -13.155], [4.536, 1.337, -12.996], [3.033, 2.787, -12.912], [5.911, 11.571, -12.882], [3.136, -0.015, -12.826], [0.028, 8.915, -12.851], [2.983, 8.858, -12.815], [6.092, 2.739, -12.777], [1.56, 1.603, -11.05], [1.501, 10.064, -11.008], [4.552, 10.024, -10.98], [4.545, 1.619, -10.959], [4.556, 7.424, -10.913], [1.518, 7.414, -10.888], [1.54, 4.276, -10.898], [4.555, 4.243, -10.893], [0.013, 3.058, -10.861], [-0.003, 8.632, -10.85], [3.032, 8.633, -10.822], [3.044, 3.041, -10.835], [1.524, 0.03, -10.028], [4.559, 5.843, -9.994], [4.554, -0.001, -10.007], [1.524, 5.847, -9.93], [0.006, 0.057, -8.994], [3.033, 0.043, -8.984], [6.066, 5.853, -8.939], [3.055, 5.862, -8.935], [0.015, 2.886, -8.915], [0.0, 8.733, -8.894], [3.032, 8.737, -8.885], [3.037, 2.889, -8.897], [4.568, 2.927, -7.874], [4.558, 8.732, -7.857], [1.522, 2.928, -7.856], [1.512, 8.737, -7.849], [-0.001, 11.554, -7.044], [3.038, 11.55, -7.04], [6.075, 5.737, -7.021], [3.046, 5.734, -7.019], [4.559, 10.344, -6.974], [1.52, 4.527, -6.954], [1.516, 10.346, -6.964], [4.563, 4.517, -6.95], [4.561, 1.342, -6.88], [1.52, 1.34, -6.873], [1.518, 7.151, -6.861], [4.558, 7.152, -6.858], [0.0, 5.966, -5.036], [-0.001, 0.16, -5.04], [3.038, 5.966, -5.036], [3.039, 0.161, -5.041], [0.0, 8.578, -4.931], [0.0, 2.77, -4.931], [3.038, 8.578, -4.931], [3.038, 2.77, -4.931], [1.519, 7.369, -4.864], [1.519, 1.561, -4.864], [4.557, 7.369, -4.864], [4.557, 1.561, -4.864], [0.0, 4.38, -4.054], [0.0, 10.188, -4.054], [3.038, 4.38, -4.054], [3.038, 10.188, -4.054], [1.519, 4.423, -3.02], [1.519, 10.231, -3.02], [4.557, 4.423, -3.02], [4.557, 10.231, -3.02], [1.519, 7.234, -2.931], [1.519, 1.426, -2.931], [4.557, 7.234, -2.931], [4.557, 1.426, -2.931], [3.038, 7.276, -1.897], [3.038, 1.469, -1.897], [0.0, 7.276, -1.897], [0.0, 1.469, -1.897], [1.519, 4.288, -1.087], [1.519, 10.096, -1.087], [4.557, 4.288, -1.087], [4.557, 10.096, -1.087], [3.038, 3.079, -1.02], [3.038, 8.886, -1.02], [0.0, 3.079, -1.02], [0.0, 8.886, -1.02], [3.038, 5.69, -0.913], [3.038, 11.498, -0.913], [0.0, 5.69, -0.913], [0.0, 11.498, -0.913], [1.519, 4.504, 0.913], [1.519, 10.312, 0.913], [4.557, 4.504, 0.913], [4.557, 10.312, 0.913], [1.519, 7.116, 1.02], [1.519, 1.308, 1.02], [4.557, 7.116, 1.02], [4.557, 1.308, 1.02], [3.038, 5.907, 1.087], [3.038, 0.099, 1.087], [0.0, 5.907, 1.087], [0.0, 0.099, 1.087], [1.519, 2.918, 1.897], [1.519, 8.726, 1.897], [4.557, 2.918, 1.897], [4.557, 8.726, 1.897], [3.038, 2.961, 2.931], [3.038, 8.769, 2.931], [0.0, 2.961, 2.931], [0.0, 8.769, 2.931], [3.038, 5.772, 3.02], [3.038, 11.58, 3.02], [0.0, 5.772, 3.02], [0.0, 11.58, 3.02], [4.557, 5.814, 4.054], [4.557, 0.006, 4.054], [1.519, 5.814, 4.054], [1.519, 0.006, 4.054], [3.038, 2.826, 4.864], [3.038, 8.634, 4.864], [0.0, 2.826, 4.864], [0.0, 8.634, 4.864], [4.557, 1.616, 4.931], [4.557, 7.424, 4.931], [1.519, 1.616, 4.931], [1.519, 7.424, 4.931], [4.557, 4.23, 5.037], [4.556, 10.035, 5.039], [1.521, 4.23, 5.037], [1.521, 10.035, 5.04], [6.078, 8.864, 6.868], [6.075, 3.037, 6.859], [3.038, 3.042, 6.86], [3.039, 8.856, 6.883], [6.074, 11.469, 6.955], [3.041, 5.671, 6.958], [3.036, 11.481, 6.973], [0.003, 5.666, 6.978], [1.525, 4.463, 7.018], [4.556, 4.462, 7.019], [4.554, 10.261, 7.036], [1.519, 10.26, 7.038], [6.071, 1.456, 7.843], [0.008, 7.28, 7.875], [3.046, 7.266, 7.888], [3.035, 1.467, 7.867], [1.521, 7.308, 8.908], [4.572, 7.302, 8.905], [1.504, 1.468, 8.908], [4.564, 1.476, 8.911], [1.536, 4.294, 8.935], [4.541, 4.291, 8.939], [4.571, 10.179, 8.977], [1.5, 10.177, 8.981], [-0.0, 4.443, 9.895], [3.038, 10.063, 9.985], [3.038, 4.348, 10.0], [6.072, 10.214, 10.024], [1.553, 1.491, 10.836], [4.526, 7.204, 10.901], [4.52, 1.526, 10.844], [1.578, 7.196, 10.901], [0.012, 5.989, 10.852], [3.05, 8.501, 10.905], [3.051, 5.909, 10.93], [3.023, 2.732, 10.902], [3.033, 11.666, 10.996], [6.068, 0.225, 10.993], [6.064, 8.67, 11.048], [-0.001, 2.89, 11.026], [1.398, 7.356, 12.836], [4.756, 7.304, 12.866], [4.44, 1.263, 12.847], [1.624, 1.175, 12.856], [0.308, 3.75, 12.85], [6.098, 8.764, 13.014], [3.008, 11.234, 13.026], [1.336, 10.28, 13.054], [4.674, 10.295, 13.061], [6.036, 0.108, 13.183], [4.59, 4.317, 13.344], [4.532, 6.134, 14.249], [2.575, 4.316, 13.822], [4.515, 2.474, 14.388], [1.652, 6.622, 14.477], [1.528, 2.109, 14.578], [3.224, 8.625, 15.131], [5.998, 8.397, 15.814], [0.218, 4.394, 15.917], [5.974, 0.398, 15.928], [3.155, 2.48, 16.933], [3.149, 6.279, 16.956], [3.035, 10.31, 17.09], [1.556, 8.226, 18.159], [1.522, 0.638, 18.213], [1.591, 4.403, 18.309], [4.617, 8.284, 18.287], [4.613, 0.526, 18.312], [4.624, 4.429, 18.254], [0.088, 6.349, 19.591], [0.14, 10.212, 19.541], [0.013, 2.501, 19.544], [3.014, 8.269, 20.627], [3.034, 0.569, 20.569], [3.107, 4.414, 20.63], [1.612, 10.328, 21.994], [1.542, 2.478, 21.836], [1.586, 6.26, 22.041], [4.586, 10.293, 21.792], [4.583, 2.447, 21.883], [4.609, 6.313, 21.935]]}}], "notes_on_the_results": {"notes": ["in cells 1 and 2 one or more of the contact's atoms have at least four O neighbours, as in their oxide, which the mixed layer's thickness can miss; the barrier is that of this reacted interface", "in cell 1 the two interfaces together hold much more O than the semiconductor's formula gives, as the search could add and remove atoms; a real contact with less O to draw on could have another barrier", "at electron barriers under 0.31 eV the Fermi level is inside r²SCAN's own conduction band, whose electrons may hold the barrier up", "in all of its cells the two crystals have mixed, so the interface isn't abrupt: the barrier there is that of the mixed layer found, and not of the contact's own crystal and face, and the interface energy includes the heat of that reaction, as far as this thin cell and short search let it go", "the search could add or remove atoms at the chemical potentials given, as if from a reservoir, and the interface energy includes what that gained; had the two crystals been their only source, with pure elements left over, the same cells would give −0.08 J/m², or less if those elements reacted in turn", "the valence edge is the highest level on the k-mesh, without spin–orbit coupling, so the gap and the hole barrier may be a little over this method's converged values"]}, "run_times": ["structure search with the learned potential PET-MAD, 2 runs (226 to 227 atoms): 909 to 1,128 s each on 16 vCPUs (AMD EPYC).", "r²SCAN relaxation, 2 runs (226 to 227 atoms): 773 to 1,297 s each on 16 vCPUs (Intel Xeon).", "r²SCAN single point (226 atoms): 3,315 s on 16 vCPUs (Intel Xeon).", "r²SCAN single point (227 atoms): 207 s on 16 vCPUs (Intel Xeon)."]}